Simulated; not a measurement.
{"formula": "La2NHTe", "space_group": "I-4m2", "property": "spin–orbit splittings at the band edges", "method": {"name": "r²SCAN with spin–orbit coupling", "program": "dft", "known_error": "In our tests on 11 semiconductors with no atom heavier than tellurium, r²SCAN's split-off energies were typically 5% under the measured ones (in Carrier and Wei, arXiv:cond-mat/0403409), while its gaps are usually too narrow, and its spin splittings have had only one test against measurement (Sakano et al., arXiv:1205.3005)."}, "notes": ["The bands, and so the gap, were made self-consistent with spin–orbit coupling, with no atom moved.", "Coordinates of k are in the reciprocal axes of the conventional cell.", "The remaining notes are on the crystal's structure and ground state.", "With spin–orbit coupling a gap in r²SCAN is usually too narrow, so it needn't be nearer the real one than the gap without."], "caution": "The crystal's structure or ground state is in some doubt; see the notes after the results.", "values": {"r²SCAN_gap_without_the_coupling_eV": 1.07, "r²SCAN_gap_with_the_coupling_eV": 0.88, "valence_top_at": "zone-boundary point k = (0, 0, 1)", "conduction_bottom_at": "zone-boundary point k = (0, 0, 1)", "valence_spin_splitting_meV": 0, "valence_spin_splitting_coefficient_α_eV_Å": "under 0.05", "conduction_spin_splitting_meV": 0, "conduction_spin_splitting_coefficient_α_eV_Å": "under 0.05"}, "structure": {"cell": {"a": 4.05, "c": 13.44}, "sites": [["La", "4e", 0, 0, 0.3465], ["N", "2c", 0, 0.5, 0.25], ["H", "2d", 0, 0.5, 0.75], ["Te", "2a", 0, 0, 0]], "relaxed_in": "r²SCAN", "starting_structure": "a calculated one from the Alexandria database"}, "ground_state": {"method": "r²SCAN", "program": "dft", "energy_above_hull_meV_per_atom": 0, "magnetic_order": "none"}, "notes_on_the_results": {"notes": ["Without the coupling, neither edge is a threefold level that lies clear of the other bands, so no split-off energy is given.", "Spins at the valence edge: the band's two branches lie within 1 meV of each other. Near the zone-boundary point k = (0, 0, 1) they have no splitting that is linear in k, or one with a coefficient under 0.05 eV Å.", "Spins at the conduction edge: the band's two branches lie within 1 meV of each other. Near the zone-boundary point k = (0, 0, 1) they have no splitting that is linear in k, or one with a coefficient under 0.05 eV Å. The fit gives about 0.011, which is too small to be resolved here.", "The remaining notes are on the crystal's structure and ground state.", "Without spin–orbit coupling, a narrow gap in r²SCAN of a compound of Sb, Te, Hg or Tl can be too wide as well as too narrow."]}, "run_times": {"this_property": ["r²SCAN+SOC single point with band energies (5 atoms, 100 k-points, with a search for the band edges over many further k-points): 9 s on 16 vCPUs (AMD EPYC)."]}}